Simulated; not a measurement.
{"formula": "LaMn2O5", "space_group": "Pbam", "property": "band gap", "method": {"name": "HSE06, without phonons or spin–orbit coupling", "program": "dft", "known_error": "In our tests on 44 magnetic insulators of 3d metals, HSE06 missed the measured gap, mostly an edge of absorption, by 0.7 eV on average, and was usually too wide."}, "notes": ["Whether the gap is direct is judged in the zone of the magnetic cell, which is twice as large as the crystal's primitive cell and folds its bands.", "Excitations within a partly filled d shell can absorb light far below this gap.", "The remaining notes are on the crystal's structure and ground state.", "r²SCAN+U can choose the wrong magnetic order, or give one to a crystal that really has none."], "structure": {"cell": {"a": 7.695, "b": 8.715, "c": 5.744}, "sites": [["La", "4g", 0.1462, 0.3268, 0], ["Mn", "4e", 0, 0, 0.2594], ["Mn", "4h", 0.0886, 0.6485, 0.5], ["O", "4f", 0, 0.5, 0.281], ["O", "4g", 0.1524, 0.0499, 0], ["O", "4h", 0.1507, 0.061, 0.5], ["O", "8i", 0.0942, 0.7946, 0.2524]], "relaxed_in": "r²SCAN+U (U = 1.7 eV on Mn)", "starting_structure": "a calculated one from the Materials Project"}, "values": {"band_gap_eV": 3.17, "gap_type": "indirect, but nearly direct", "least_direct_gap_eV": 3.2, "sizes_of_the_largest_moments_within_atomic_spheres_μB": {"Mn": 3.28}}, "ground_state": {"method": "r²SCAN+U", "program": "dft", "energy_above_hull_meV_per_atom": 0, "band_gap_eV": 1.9, "magnetic_order": "antiferromagnetic"}, "run_times": {"this_property": ["HSE06 single point with band energies (64 atoms, 8 k-points, bands at 6 k-points, spin-polarised): 4.1 min on 32 vCPUs (AMD EPYC)."]}}